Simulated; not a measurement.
{"formula": "C15H18N2O", "space_group": "P1", "property": "refractive index and optical absorption", "method": {"name": "r²SCAN+rVV10 by independent particles, moved to HSE06's gap, without excitons, local fields, phonons or spin–orbit coupling", "program": "dft", "known_error": "In our tests on three crystals of molecules or rare-gas atoms the refractive index was 6 to 9% too high, partly because their relaxed cells are denser than the measured ones."}, "notes": ["Local fields, which are strong in a molecule or a molecular ion, would lower the index most along its bonds, and can halve the birefringence, though they hardly changed a carbonate's.", "The onsets rest on HSE06's gap, which is too narrow in such crystals, and leave out excitons, which lower a real edge and so take back much of that error, or reverse it. In our two tests, that gap lay 0.3 and 0.4 eV above the measured edge of absorption.", "Coordinates of k are in the reciprocal axes of the conventional cell.", "The remaining notes are on the crystal's structure and ground state.", "In a crystal of molecules, the gap in r²SCAN+rVV10 was typically 35 to 45% narrower than by G₀W₀ in our tests."], "values": {"refractive_index_at_long_wavelengths": 1.71, "electronic_permittivity": 2.93, "refractive_index_at_589_nm": 1.75, "refractive_index_at_589_nm_by_polarisation": {"at 38° from a": 1.7, "nearly perpendicular to the ac plane": 1.72, "at 42° from c": 1.82}, "birefringence_at_long_wavelengths": 0.105, "birefringence_at_589_nm": 0.117, "abbe_number": 30, "onset_of_direct_absorption_at_1_per_μm_eV": 4.92, "onset_above_band_gap_eV": 0.34, "onset_of_direct_absorption_at_10_per_μm_eV": 5.41, "direct_absorption_at_589_nm_per_μm": 0, "efficiency_of_an_ideal_solar_cell_0.5_μm_thick_by_direct_absorption_percent": 0.0}, "structure": {"cell": {"a": 5.086, "b": 8.707, "c": 14.269, "alpha": 82.56, "beta": 85.84, "gamma": 89.27}, "sites": [["C", "1a", 0, 0, 0], ["C", "1a", 0.0366, 0.6346, 0.5004], ["C", "1a", 0.0578, 0.1956, 0.5213], ["C", "1a", 0.0598, 0.9438, 0.8386], ["C", "1a", 0.1632, 0.846, 0.5614], ["C", "1a", 0.1806, 0.3284, 0.7016], ["C", "1a", 0.2388, 0.7456, 0.4969], ["C", "1a", 0.2236, 0.0928, 0.9853], ["C", "1a", 0.2819, 0.0383, 0.8229], ["C", "1a", 0.3097, 0.9765, 0.5892], ["C", "1a", 0.3188, 0.1977, 0.658], ["C", "1a", 0.3216, 0.4824, 0.1098], ["C", "1a", 0.3629, 0.1118, 0.897], ["C", "1a", 0.3869, 0.6057, 0.9417], ["C", "1a", 0.4326, 0.0676, 0.7277], ["C", "1a", 0.4294, 0.5789, 0.1821], ["C", "1a", 0.4544, 0.3248, 0.2445], ["C", "1a", 0.4717, 0.4979, 0.0143], ["C", "1a", 0.5254, 0.6269, 0.8533], ["C", "1a", 0.5608, 0.7299, 0.1412], ["C", "1a", 0.5593, 0.0572, 0.3362], ["C", "1a", 0.6138, 0.1841, 0.2692], ["C", "1a", 0.6927, 0.5086, 0.318], ["C", "1a", 0.6963, 0.4098, -0.0031], ["C", "1a", 0.7521, 0.5403, 0.8371], ["C", "1a", 0.7788, 0.9557, 0.3335], ["C", "1a", 0.8363, 0.4313, 0.9089], ["C", "1a", 0.842, 0.6714, 0.5665], ["C", "1a", 0.9194, 0.9251, 0.9266], ["C", "1a", 0.9602, 0.024, 0.2646], ["H", "1a", 0.003, 0.2861, 0.7442], ["H", "1a", 0.1545, 0.9875, 0.241], ["H", "1a", 0.1265, 0.4206, 0.6471], ["H", "1a", 0.1143, 0.5126, 0.1006], ["H", "1a", 0.2238, 0.2497, 0.475], ["H", "1a", 0.2098, 0.6731, 0.954], ["H", "1a", 0.3095, 0.3783, 0.7477], ["H", "1a", 0.2908, 0.1506, 0.0421], ["H", "1a", 0.2617, 0.6027, 0.2324], ["H", "1a", 0.2935, 0.3288, 0.3012], ["H", "1a", 0.4211, 0.752, 0.4531], ["H", "1a", 0.3777, 0.0389, 0.3799], ["H", "1a", 0.471, 0.0093, 0.5341], ["H", "1a", 0.4845, 0.2453, 0.6084], ["H", "1a", 0.428, 0.8018, 0.097], ["H", "1a", 0.4558, 0.7108, 0.7975], ["H", "1a", 0.5376, 0.1839, 0.886], ["H", "1a", 0.5253, 0.5275, 0.3692], ["H", "1a", 0.638, 0.094, 0.7378], ["H", "1a", 0.6138, 0.7956, 0.1973], ["H", "1a", 0.6535, 0.619, 0.5895], ["H", "1a", 0.7387, 0.7082, 0.0973], ["H", "1a", 0.7581, 0.3216, 0.0517], ["H", "1a", 0.8089, 0.6144, 0.3041], ["H", "1a", 0.8153, 0.4155, 0.3506], ["H", "1a", 0.7468, 0.8514, 0.9376], ["H", "1a", 0.8059, 0.8472, 0.3778], ["H", "1a", 0.8623, 0.5574, 0.7686], ["H", "1a", 0.8004, 0.8592, 0.6452], ["H", "1a", 0.8895, 0.9857, 0.0685], ["H", "1a", 0.9681, 0.242, 0.1831], ["H", "1a", 0.9542, 0.1188, 0.4817], ["H", "1a", 0.9224, 0.2869, 0.5398], ["H", "1a", 1.0112, 0.3623, 0.8969], ["H", "1a", 1.0002, 0.8822, 0.7824], ["H", "1a", 1.0342, 0.5387, 0.4597], ["O", "1a", 0.3345, 0.3251, 0.156], ["O", "1a", 0.4291, 0.9336, 0.6779], ["N", "1a", 0.1466, 0.109, 0.6073], ["N", "1a", 0.6071, 0.4666, 0.2301], ["N", "1a", 0.8584, 0.1614, 0.2261], ["N", "1a", 0.9209, 0.799, 0.603]], "relaxed_in": "r²SCAN+rVV10", "starting_structure": "a measured one from the Crystallography Open Database"}, "ground_state": {"method": "r²SCAN+rVV10", "program": "dft", "energy_above_hull_meV_per_atom": 172, "magnetic_order": "none"}, "notes_on_the_results": {"notes": ["Every transition is moved up by 0.82 eV, which makes the least direct gap 4.86 eV, as in HSE06. The band gap in HSE06 is 4.59 eV, and without phonons nothing is absorbed between the two.", "The transition across r²SCAN+rVV10's least direct gap, at the zone-boundary point k = (0.5, 0, 0), is weak: its Kane energy 2|p|²/m is 0.08 eV, as a mean over polarisations. The first transition at that point whose mean Kane energy is 1 eV or more lies 0.56 eV higher.", "Some polarisation reaches 1 per μm at 4.86 eV, and at 5.17 eV all of them do, a spread of 0.31 eV. The first polarisation lies at 34° from b and the last at 17° from c, 76° apart.", "Up to 12 eV, the mean ε₂, smoothed by 0.1 eV, has peaks of 5.8 at 5.9 eV, 2.8 at 6.7 eV and 1.2 at 7.7 eV.", "The remaining notes are on the crystal's structure and ground state.", "Its volume ends 7% smaller than in the measured structure from which it began. The calculation leaves out thermal and zero-point expansion."]}, "run_times": {"this_property": ["HSE06 single point with band energies (72 atoms, 12 k-points, bands at 7 k-points): 61 s on 32 vCPUs (Intel Xeon).", "r²SCAN+rVV10 single point with independent-particle optics (72 atoms, 30 k-points, 255 bands, k·p interpolation between the k-points): 86 s on 16 vCPUs (Intel Xeon).", "r²SCAN+rVV10 single point with independent-particle optics (72 atoms, 30 k-points, 1 k-point for the optics, 104 empty bands): 80 s on 16 vCPUs (Intel Xeon).", "Together these used 77 vCPU-minutes."]}}